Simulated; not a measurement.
{"formula": "Ti4GaSn", "space_group": "C2/m", "property": "orbital make-up of the electronic states", "method": {"name": "r²SCAN, with Löwdin's projections of the states", "program": "our DFT code", "known_error": "In our tests on 61 crystals, our DFT code and VASP agreed within 0.05 eV on a centre and 1 point on a share nine times in ten, but another choice of orbitals often changes a share by 10 to 60% of itself, and typically moves a centre by 0.1 eV, or by 0.3 for an early metal's d and 0.7 for a metal's p."}, "notes": ["Our DFT code projects the states on free atoms' orbitals, made orthogonal by Löwdin's method, and our own script averages over energy, so counts and shares are approximate.", "A shell's centre is the mean energy of the middle 80% of its filled states, over all its element's atoms, and its marks are the means around their 10% and 90% points. Its count includes its share of the bonds, so a formally empty shell has one too.", "Energies are from the Fermi level, and states are counted down to −17 eV. A shell may have gaps between its marks, so its centre is a mean and needn't be a level. Weight in a distant band can pull a mark far out, and the centre too.", "Densities of states are of both spins, and are converged to about 5%, except beside narrow peaks and in dips. Those at the Fermi level are averaged over about 0.1 eV, so beside a steep edge they take in its tail.", "The rest of the states lies in shells that aren't named, such as most elements' outer s, or in no orbital, as between the atoms. Most metals' empty p shells aren't projected on, so their neighbours' counts and shares take in part of that weight.", "These states are calculated without spin–orbit coupling, which would split Sn 5p."], "caution": "The crystal's structure or ground state is in some doubt; see the notes after the results.", "structure": {"cell": {"a": 9.64, "b": 3.64, "c": 6.198, "beta": 108.51}, "sites": [["Ti", "4i", 0.3315, 0, 0.6761], ["Ti", "4i", 0.3343, 0, 0.1561], ["Ga", "2a", 0, 0, 0], ["Sn", "2c", 0, 0, 0.5]], "relaxed_in": "r²SCAN", "starting_structure": "a calculated one from the Alexandria database"}, "values": {"filled_shells": {"Ti 3d": {"electrons_per_atom": 2.9, "centre_eV": -1.26, "lower_mark_eV": -3.7, "upper_mark_eV": -0.4}, "Ga 4s": {"electrons_per_atom": 1.2, "centre_eV": -6.74, "lower_mark_eV": -8.7, "upper_mark_eV": -3.4}, "Ga 4p": {"electrons_per_atom": 2.6, "centre_eV": -2.68, "lower_mark_eV": -6.0, "upper_mark_eV": -0.7}, "Sn 5s": {"electrons_per_atom": 1.3, "centre_eV": -8.16, "lower_mark_eV": -9.6, "upper_mark_eV": -4.3}, "Sn 5p": {"electrons_per_atom": 3.1, "centre_eV": -3.15, "lower_mark_eV": -5.8, "upper_mark_eV": -1.0}}, "states_at_the_fermi_level_per_eV_per_atom": 0.57, "mean_states_per_eV_per_atom_in_ranges_from_the_fermi_level": {"−1.5 to 0 eV": 1.09, "−0.3 to 0 eV": 0.52, "0 to 0.3 eV": 0.69, "0 to 1.5 eV": 1.02}, "shares_at_the_fermi_level_percent": {"Ti 3d": 88, "Ga 4p": 5, "Sn 5p": 2, "the rest": 4}, "states_at_the_fermi_level_per_eV_per_atom_of_its_element": {"Ti 3d": 0.75, "Ga 4s": 0.008, "Ga 4p": 0.18, "Sn 5s": 0.011, "Sn 5p": 0.082}}, "ground_state": {"method": "r²SCAN", "program": "our DFT code", "energy_above_hull_meV_per_atom": 72, "magnetic_order": "none"}, "notes_on_the_results": {"notes": ["Within 1.5 eV of the Fermi level the density of states, per eV and atom and averaged over about 0.1 eV, is highest (1.92) at −0.75 eV. It stays above half of that from −1.18 to −0.38 eV. Within 1.5 eV of the Fermi level it is lowest (0.51) at −0.20 eV.", "The remaining notes are on the crystal's structure and ground state.", "Another structure of this formula, one from OQMD in space group P-6m2, lies 31 meV per atom below the crystal."]}, "run_times": {"this_property": ["Our DFT code, r²SCAN single point with density of states (6 atoms, 726 k-points, 3,971-point k-mesh for the density of states): 22 s on 16 vCPUs (AMD EPYC)."]}}